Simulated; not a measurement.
{"film": "amorphous Al–Sn–Zn oxide (Al:Sn:Zn = 1:2:4)", "defect": "one added H", "series": "Added H atoms in amorphous Al–Sn–Zn oxide (Al:Sn:Zn = 1:2:4), from site to site", "method": "Plane-wave PAW DFT in our DFT code, at the one k-point (¼, ¼, ¼) and at the film's own fixed lattice. r²SCAN found the structures, with the middle of a smooth cutoff at 330 eV in the searches and then at 540 eV. HSE06, DD-PBE0 and HISS are single points at those structures, at 510 eV. DD-PBE0 has 1/ε∞ = 0.287 of exact exchange, by the film's calculated ε∞, and HISS is a double range-separated hybrid. An even number of electrons was relaxed without spin, and then tested for a lower magnetic state in r²SCAN, but in the hybrids only at saddles with a narrow gap. \"HSE06, relaxed\" is no single point, but has each structure converged again in HSE06. At each charge DFT relaxed starting structures about the site, and for a full shell that stayed there a learned potential proposed more. The lowest form at the site was taken, which needn't be the lowest in the cell. Where hops were searched, it then settled, step by step, into any lower minimum that it reaches with its electrons kept, either over less than 0.2 eV or, if that minimum is no hop away, by a way no higher than its lowest hop. Values are for the settled form unless they say otherwise. H was searched throughout one sphere, of radius 3.5 Å about an O, so its forms lie at different places. At +1 it's a hydroxyl. At −1 it was searched as H⁻ on metal, and separately as a hydroxyl beside two electrons that metals trap within 4.2 Å of the H, and a level takes the lower of those in each method unless it says otherwise. That second search mostly began by drawing two metals together as the O between them made way, or by making room for a lone pair on any Sn, Sb or Ge. It had no learned potential, hops or settling, so how fast its form arises is unknown, and charge 0 wasn't started from it. A formation energy has the Fermi level at the conduction edge, counts O from ½O₂ and H from ½H₂ at rest, and has Kumagai and Oba's correction for a charge's images. A level (q/q′) is the Fermi level at which those charges tie. Levels are counted from the same method's conduction edge in the perfect cell, with its atoms at rest, so a negative one is in the gap and a positive one in the band. That edge is at Γ, from a 2×2×2 mesh. Electrons that spread over more than a quarter of the atoms are the band's, and give no value. Atoms' shares and charges, lengths and harmonic wavenumbers are r²SCAN's. A free energy adds the ideal gas and three modes for each atom that comes or goes, and no other change in the film's vibrations or edges. To see whether the glass itself had relaxed, each full shell's form was undone, with any missing O put back in the best of up to 25 holes. A form one hop away wasn't, and may include such a gain. It's the end of one of the lowest few hops, and others may end lower. A metal counts as bonded to O and to H within 2.35 and 2.2 Å for Al, 2.6 and 2.35 Å for Sn and 2.5 and 2.25 Å for Zn. A bond to O is broken or made if it passes that by 0.15 Å on both sides. Coordinates are in Å from the O, the vacant site, the H or the middle of two H.", "film's_making": "The film is modelled by 6 cubic and periodic cells of 165 atoms, with no surface and no hydrogen of their own. They're fully oxidised (Al at +3, Sn at +4, Zn at +2), so no cation dopes them, and they have no carriers. A learned potential cooled each from a melt, at 30 K/ps from 1,900 to 700 K, at no pressure. Its cations began mixed at random, and cells so small can't show whether they would separate. r²SCAN relaxed the cells to zero pressure, though a cube keeps a shear stress, mostly of 1 to 2 GPa, and aged them: it put a vacancy (neutral, and +2) or a proton at each O, or a hydride beside each metal atom, relaxed, undid that and relaxed again, and kept forms that were over 0.04 eV lower with no O–O or metal–metal bond. A wider search can still find lower ones. A sputtered or ALD film isn't made so, and its structure may differ.", "known_errors": "A random sample of defects was repeated, across some tens of amorphous oxides of In or Sn with various other cations. At the same structures, 34 r²SCAN levels differed in VASP by 0.03 eV, and 70 formation energies by 0.05 (root mean squares; 2 and 4% of the gap). From each method's conduction edge, 136 levels lay on average 0.53 eV higher in r²SCAN than in the RPA with G₀W₀'s edge, and 0.38 higher in HSE06 (20 and 14% of G₀W₀'s gap). DD-PBE0's and HISS's differed from the RPA's by 2 and 4% of it (root mean squares), though their gaps are 19 and 23% wider. None of those was a one-electron level, or that of a hydroxyl's own search. At 16 sites in ten oxides with other cations than In, Ga and Zn, about 50% more starts were added to r²SCAN's search for a hydroxyl at −1. Fourteen kept their energy within 0.05 eV. One came out 0.09 eV higher, and one 0.74 lower, which lowers its level by about a third of r²SCAN's gap. The following tests are of the same methods in amorphous In–Ga–Zn oxides. At 34 sites r²SCAN's search was repeated with twice the effort and another seed. Of their 60 forms, 49 kept their energy within 0.05 eV. Seven came out lower, by up to 0.4 eV (about 30% of r²SCAN's gap), and four higher, by up to 0.75. Forms in five compositions were relaxed again in cells eight times as large, in r²SCAN at the lower cutoff and with no new search. Some bare vacancies then gave their electrons to the band, and fell by 0.4 to 1.5 eV (30% of r²SCAN's gap or more), so the small cell can hold forms that a film wouldn't. They were all three neutral ones whose filled level lay within 0.3 eV of the conduction edge, three of 13 from there to 0.7, and seven of nine at +1 within 0.6, but none of 13 deeper forms. With electrons kept at the defect, 39 levels moved by 0.05 eV (root mean square; 4% of that gap), and 81 formation energies by 0.06, but 20 others, in which more than five atoms move over 0.5 Å, by 0.18 (15%). Those tests were made before the hydroxyl was searched at −1. With about twice the starts its energy stayed within 0.05 eV at 17 of 24 sites, fell at six, by up to 0.3 eV (about 25% of r²SCAN's gap), and rose at one, by 0.4. A site then also starts from the whole cell's other minima, which lowered about one in eight, by a median of 0.3 eV and up to 1.2. Others may be missed by as much. In cells eight times as large, 20 forms with two electrons trapped beside one H were relaxed again too. Five of the nine whose filled level lay over r²SCAN's conduction edge or within 0.3 eV of it gave them to the band, but none of 11 deeper ones. With their electrons kept, their levels moved by 0.05 eV (root mean square; 3% of r²SCAN's gap). With the hydroxyl, 13 r²SCAN levels differed in VASP by 0.02 eV (2% of the gap), and 11 lay on average 0.57 eV over the RPA's, HSE06's 0.36 over, DD-PBE0's 0.04 under and HISS's 0.06 over (19, 12, 1 and 2% of G₀W₀'s gap). The correction for images puts its whole charge at the H, which by a model of two point charges lowers its level by about 0.02 eV.", "lab_check": "Nothing that this method gives for defects in this film has been checked against measurements. Against six measured amorphous oxides with Sn or Mg, HSE06's gaps were on average 31% too narrow, and HISS's and DD-PBE0's 12 and 15% off (root mean squares). What follows is of the same method in oxides of In, Ga and Zn alone. We found no measured thermodynamic level or formation energy of this defect in an amorphous film, so those and their trends with composition are unchecked. r²SCAN and HSE06 make H a shallow donor in crystalline ZnO, In₂O₃ and β-Ga₂O₃, as H or muonium is observed to be, while DD-PBE0 and HISS put its (+1/−1) level 0.3 eV under β-Ga₂O₃'s conduction edge. In dense amorphous InGaZnO₄ each method makes the lowest H⁺ stabler than the lowest H⁻ up to the conduction edge, in all eight cells, and in HSE06 no neutral atom was stable at any of 58 sites, as measured carriers and muons imply. A hydroxyl beside two trapped electrons, which was searched after that check, is stabler than the cell's lowest H⁺ at the edge in one of them in DD-PBE0 and HISS, and in none in r²SCAN or HSE06. With no bar set, H⁻'s filled level there (at the 50 or so sites where it stood out from the valence band) was on average 27% shallower in HSE06 than a measured state that grows with H but may be OH's, and 3 to 6% deeper in HISS and DD-PBE0. Five of hydrogen's harmonic wavenumbers in crystalline ZnO and In₂O₃ were 5.3% from measured ones in r²SCAN (root mean square, with the stretches' anharmonicity taken out), which just misses our bar of 5%. HSE06's gap of amorphous InGaZnO₄ is 21% under measured ones, and DD-PBE0's and HISS's are 8 to 9% over.", "cell": {"atoms": "Al10 Sn20 Zn40 O95", "side_Å": 12.73, "film's_density_g/cm³": 5.56}, "site": "cell 2, site 76, an O that was chosen at random, apart from its cell's others", "cell's_gap_eV": {"r²SCAN": 1.48, "HSE06": 2.63, "DD-PBE0": 3.69, "HISS": 3.54, "HSE06, relaxed": 2.71}, "calculated_static_permittivity_in_the_correction": 12.4, "charges": [{"charge": "+1", "starting_structures": "56, of which 11 went to another place or bonding", "hydrogen_is": "a hydroxyl", "hydrogen": [{"nearest_O_Å": 0.969, "next_O_Å": 2.14, "between_those_O_Å": 2.76, "nearest_O's_metals": "Zn at 1.95 Å (4 O), Zn at 2.00 Å (4 O)", "Bader_charge_e": 0.59}], "from_the_chosen_site_Å": 3.36, "film's_change": {"furthest_move": "Zn by 0.70 Å", "move_over_0.5_Å": "1 Zn", "bonds_broken": "1 Al–O and 2 Zn–O", "bonds_made": "1 Zn–O"}, "atoms_within_3.5_Å_xyz": "H 0.00 0.00 0.00; O 0.46 0.35 -0.77; O -1.37 1.21 1.10; Zn 2.32 -0.37 -0.91; Zn -0.46 0.07 -2.47; Al -0.99 2.32 -0.18; O -1.09 -2.65 -0.24; O -1.56 1.87 -1.91; O 2.17 -2.23 -0.40; Sn -2.74 -1.52 -0.33; O 1.20 -2.00 2.29; O -2.24 -0.82 -2.24; O 1.03 2.10 2.35; Zn -0.30 -2.94 1.54; O 0.48 3.32 -0.02; O 3.21 -0.29 1.09; O -2.77 -1.34 1.64", "H's_wavenumbers_cm⁻¹": [3673, 923, 578], "formation_energy_eV": {"r²SCAN": -0.69, "HSE06": -0.45, "DD-PBE0": -0.02, "HISS": -0.16, "HSE06, relaxed": -0.4}, "of_which_the_images'_correction_in_r²SCAN_eV": 0.12, "to_add_for_a_free_energy_eV": {"for its H, against 0.05 bar of H₂": {"100 °C": 0.44, "250 °C": 0.56}}}, {"charge": "0", "searched_without": "any start from the hydroxyl beside trapped electrons, which with one electron may be a form too, and the lowest", "starting_structures": "3, of which 3 gave electrons to the conduction band", "no_form": "r²SCAN found none here, and the hybrids weren't tried."}, {"charge": "−1", "searched_as": "H⁻ on metal", "starting_structures": "45, of which 13 went to another place or bonding and 8 gave electrons to the conduction band", "hydrogen_is": "H on metal", "hydrogen": [{"nearest_O_Å": 2.501, "its_metals": "Zn at 1.86 Å (3 O), Sn at 1.88 Å (5 O)", "Bader_charge_e": -0.46}], "from_the_chosen_site_Å": 5.68, "film's_change": {"furthest_move": "Sn by 1.43 Å", "move_over_0.5_Å": "1 Sn and 2 O", "bonds_broken": "2 Sn–O and 3 Zn–O", "bonds_made": "1 Sn–O"}, "atoms_within_3.5_Å_xyz": "H 0.00 0.00 0.00; Zn 0.56 0.92 1.52; Sn -0.06 -0.08 -1.87; Zn -1.68 1.73 0.13; O -0.64 1.89 -1.51; O 1.29 -1.98 -0.92; O 1.07 -0.81 2.19; Zn 1.07 -2.25 0.97; O -1.82 -0.93 -1.75; O 1.92 0.71 -1.98; O 1.79 2.16 0.59; O -0.95 2.04 1.87; Sn 1.31 2.79 -1.31; Zn 3.01 -0.86 -1.23; O -2.20 -1.23 2.35; O -3.40 0.62 0.30", "H's_wavenumbers_cm⁻¹": [1449, 884, 683], "highest_filled_Kohn–Sham_level_with_over_8%_on_H,_where_near_or_over_the_valence_edge_eV": {"HISS": -3.31}, "formation_energy_eV": {"r²SCAN": 1.0, "HSE06": 0.91, "DD-PBE0": 0.47, "HISS": 0.61, "HSE06, relaxed": 0.84}, "of_which_the_images'_correction_in_r²SCAN_eV": 0.1, "a_lower_form_one_hop_away": {"hop": "from H on metal to a hydroxyl", "barrier_in_r²SCAN_eV": 1.37, "formation_energy_eV": {"r²SCAN": -0.19, "HSE06": -0.54, "DD-PBE0": -1.01, "HISS": -0.95, "HSE06, relaxed": -0.59}}, "to_add_for_a_free_energy_eV": {"for its H, against 0.05 bar of H₂": {"100 °C": 0.3}}}, {"charge": "−1", "searched_as": "a hydroxyl beside two trapped electrons", "starting_structures": "120, of which 42 gave electrons to the conduction band, 28 went to another place or bonding and 14 trapped their charge elsewhere in the film. The structure given was relaxed from a minimum of another search in this cell", "hydrogen_is": "a hydroxyl", "hydrogen": [{"nearest_O_Å": 0.981, "next_O_Å": 1.98, "between_those_O_Å": 2.83, "nearest_O's_metals": "Sn at 2.18 Å (6 O), Sn at 2.36 Å (5 O), Sn at 2.47 Å (6 O)", "Bader_charge_e": 0.6}], "trapped_electrons": {"of_the_highest_filled_level": "Sn with 5 O has 24% (and gains 0.85 e), Sn with 5 O has 9% (and gains 0.28 e)", "closest_of_those_metals": "Sn–Sn at 3.07 Å, against 3.62 in the perfect film"}, "from_the_chosen_site_Å": 2.0, "film's_change": {"furthest_move": "O by 1.84 Å", "move_over_0.5_Å": "2 O and 2 Zn", "bonds_broken": "1 Sn–O and 3 Zn–O", "bonds_made": "2 Zn–O"}, "atoms_within_3.5_Å_xyz": "H 0.00 0.00 0.00; O 0.31 0.40 0.84; O -1.61 -0.56 -1.01; Sn 0.08 2.52 0.38; O -0.59 2.07 -1.44; O 2.29 -1.47 -0.42; Zn 0.83 -2.37 -1.20; Al -2.15 -1.77 0.22; Sn -1.77 0.34 2.17; Sn 2.51 -0.31 1.29; O -1.83 1.95 1.02; Zn -2.47 1.33 -0.90; O -0.63 -2.88 0.03; O -1.58 -1.66 2.04; O 1.51 -1.68 2.55; O -3.30 -0.24 0.85; O 1.97 2.80 -0.29", "H's_wavenumbers_cm⁻¹": [3463, 968, 845], "trapped_electrons'_Kohn–Sham_level_eV": {"r²SCAN": -0.84, "HSE06": -1.53, "DD-PBE0": -2.48, "HISS": -2.11, "HSE06, relaxed": -1.55}, "formation_energy_eV": {"r²SCAN": 0.35, "HSE06": 0.21, "DD-PBE0": -0.2, "HISS": 0.0, "HSE06, relaxed": 0.15}, "of_which_the_images'_correction_in_r²SCAN_eV": 0.09, "to_add_for_a_free_energy_eV": {"for its H, against 0.05 bar of H₂": {"100 °C": 0.44}}, "relaxed_at_+1,_in_r²SCAN_at_the_lower_cutoff": {"over_the_form_given_at_+1_eV": 1.45, "film's_furthest_atom_from_its_first_place_Å": 1.51}}], "level_(+1/−1)_from_the_conduction_edge_eV": {"r²SCAN": 0.52, "HSE06": 0.33, "DD-PBE0": -0.09, "HISS": 0.08, "HSE06, relaxed": 0.28}, "that_level_with_each_form_at_−1_eV": {"searched as H⁻ on metal": {"r²SCAN": 0.85, "HSE06": 0.68, "DD-PBE0": 0.25, "HISS": 0.38, "HSE06, relaxed": 0.62}, "searched as a hydroxyl beside two trapped electrons": {"r²SCAN": 0.52, "HSE06": 0.33, "DD-PBE0": -0.09, "HISS": 0.08, "HSE06, relaxed": 0.28}}, "that_level_with_the_lower_forms_one_hop_away_eV": {"r²SCAN": 0.25, "HSE06": -0.04, "DD-PBE0": -0.49, "HISS": -0.4, "HSE06, relaxed": -0.09}, "stable_charge_at_the_conduction_edge,_before_any_hop": {"r²SCAN": "+1", "HSE06": "+1", "DD-PBE0": "−1", "HISS": "+1", "HSE06, relaxed": "+1"}, "those_methods_agree_on_it": false, "repeats": [{"method": "Exact exchange with RPA correlation in our DFT code, on r²SCAN's orbitals, with a screening cutoff of 200 eV and at the same k-point and structures. The program warns of so coarse a mesh, but in one InGaZnO₄ cell a 2×2×2 one moved a level and two barriers by under 0.01 eV (about 1% of a barrier). The gap and the edge are G₀W₀'s, on r²SCAN, with a 2×2×2 mesh and a screening cutoff of 100 eV, and the images' correction is r²SCAN's.", "cell's_gap_eV": 3.14, "level_(+1/−1)_with_the_first_form_at_−1,_from_the_conduction_edge_eV": 0.23}], "notes": ["In the first form at −1, it settled outside the places or the bonding that were searched, and the values are for where it went.", "In the first form at −1, the film doesn't go back once the defect is undone, but in r²SCAN stays 0.15 eV over where it began.", "In HSE06, HISS and relaxed HSE06, the other charge is the stable one after that hop.", "In the second form at −1, the film doesn't go back once the defect is undone, but in r²SCAN stays 1.11 eV over where it began."], "note_on_the_runs": "A run of rough relaxations has up to four, with the time of all and the steps of the longest.", "run_times": ["rough r²SCAN relaxations of a search, in our DFT code, 68 runs (165 to 166 atoms): 51 to 1,716 s each on 4 vCPUs (AMD EPYC, AMD EPYC 9755, Intel Xeon).", "relaxations with a learned potential, and not DFT, 2 runs (166 atoms): 6 s each on one shared H100.", "r²SCAN relaxation and single point, in our DFT code, 7 runs (165 to 166 atoms): 135 to 359 s each on 8 vCPUs (AMD EPYC, AMD EPYC 9755, Intel Xeon).", "single points in HSE06, DD-PBE0, HISS, with the search for lower states, in our DFT code, 4 runs (165 to 166 atoms): 37 to 44 s each on one H100.", "HSE06 relaxation and single point, in our DFT code, 4 runs (165 to 166 atoms): 21 to 35 s each on one H100.", "r²SCAN force constants by finite differences, in our DFT code, 3 runs (166 atoms): 344 to 603 s each on 8 vCPUs (AMD EPYC 9755, Intel Xeon).", "the molecule H₂ in each method, in our DFT code (2 atoms): 43 s on one H200.", "single point with r²SCAN, then GW, in our DFT code (165 atoms): 38 s on one H100.", "single point with r²SCAN, then the RPA, in our DFT code, 2 runs (166 atoms): 85 to 86 s each on one H100.", "single points in r²SCAN, HSE06, DD-PBE0, HISS, with the search for lower states, in our DFT code (165 atoms): 121 s on one H100.", "single points in HSE06, with the search for lower states, in our DFT code (165 atoms): 36 s on one H100."]}